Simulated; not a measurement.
{"formula": "K4CaUSi4O14", "space_group": "P-4n2", "property": "Bader charges", "method": {"name": "r²SCAN, with Bader's analysis of the density", "program": "our DFT code", "known_error": "In our tests on over 100 crystals, our DFT code's and VASP's mean charges of an element differed by 0.01 e in the median, and by about 0.3 e at most, in perchlorates, where our DFT code's match a calculation with all the electrons."}, "notes": ["Sites are numbered by element in the order of the structure's list, and are given only where an element's atoms differ by 0.05 e or more.", "A Bader charge is not an oxidation state: in a salt it's usually smaller, and in an alloy it also counts how the atoms share the space.", "Our own script averages the atoms' charges, and gives any maximum of the density on a bond between two like atoms of a non-metal or metalloid to those atoms.", "The values leave out spin–orbit coupling.", "The remaining notes are on the crystal's structure and ground state.", "Where empty 5f levels set the gap, that in r²SCAN can be far narrower than a hybrid functional's, and we haven't tested it against measurement.", "With spin–orbit coupling a gap in r²SCAN is usually too narrow, so it needn't be nearer the real one than the gap without."], "caution": "The crystal's structure or ground state is in some doubt; see the notes after the results.", "structure": {"cell": {"a": 9.398, "c": 8.333}, "sites": [["K", "4f", 0.1559, 0.3441, 0.25], ["K", "4g", 0.2887, 0.7887, 0.25], ["Ca", "2a", 0, 0, 0], ["U", "2b", 0, 0, 0.5], ["Si", "8i", 0.117, 0.6189, 0.5531], ["O", "4e", 0, 0, 0.2786], ["O", "4f", 0.3854, 0.1146, 0.25], ["O", "4h", 0, 0.5, 0.0086], ["O", "8i", 0.0523, 0.77, 0.4932], ["O", "8i", 0.0867, 0.7692, 0.018]], "relaxed_in": "r²SCAN", "starting_structure": "a calculated one from the Materials Project"}, "values": {"mean_charges_e": {"K": 0.88, "Ca": 1.66, "U": 3.09, "Si": 3.32, "O": -1.54}, "charges_of_unlike_sites_e": {"O1": -1.05, "O2": -1.72, "O3": -1.71, "O4": -1.52, "O5": -1.63}, "mean_basin_volumes_Å3": {"K": 20.7, "Ca": 11.8, "U": 14.4, "Si": 2.8, "O": 17.7}}, "ground_state": {"method": "r²SCAN", "program": "our DFT code", "energy_above_hull_meV_per_atom": 0, "magnetic_order": "none"}, "notes_on_the_results": {"notes": ["The remaining notes are on the crystal's structure and ground state.", "The ground state's band edges weren't searched for again with spin–orbit coupling, so its gap with that may be too wide."]}, "run_times": {"this_property": ["Our DFT code, r²SCAN single point with Bader charges (48 atoms, 54 k-points): 34 s on 16 vCPUs (AMD EPYC)."]}}